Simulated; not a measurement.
{"formula": "V12Ga3As", "space_group": "Pmmm", "property": "magnetic ground state among collinear orders", "method": {"name": "r²SCAN", "program": "dft", "known_error": "On metals of V to Ni other than oxides and halides in our tests, it told rightly whether a magnet has a net moment or is an antiferromagnet in 82 of 96, made strong magnets' net moments 14% too large on average, and gave moments to 13 of 22 that have no magnetic order. Its competing phases and elements may have used any of our builds. Put on one zero, their energies agreed within 0.13 meV per atom in nine of ten, but about one magnetic run in fifty ended in another state."}, "notes": ["The moments are spins alone, and a site's is that within a sphere whose radius is about 0.4 of its atom's shortest bond.", "A label such as V1 counts that element's sites, in the structure's order.", "Plain r²SCAN's moments in the antiferromagnetic metals that we tested were about right where the measured ones are large, but 1 to 2 μB too high where those are about 2 μB or less. Plain r²SCAN also gives moments, small or large, to many metals that have no magnetic order."], "caution": "Some of these results are doubtful; see the notes after them.", "values": {"magnetic_order": "antiferromagnetic", "kind_of_order_is_decided_in_this_method": false, "net_moment_μB_per_formula_unit": 0.0, "site_moments_μB": {"V1": [0.39, -0.39], "V3": [1.05, -1.05], "V4": [0.63, -0.63], "V5": [0.16, -0.16]}, "list_of_orders": [{"order": "spins opposed in none of the V3–V3 pairs at 2.32 Å, all of the V2–V2 pairs at 2.35 Å, all of the V5–V5 pairs at 2.36 Å, half of the V1–V1 pairs at 2.38 Å and all of the V5–V5 pairs at 2.39 Å (0.2 to 0.8 μB on V)", "energy_meV_per_magnetic_atom": -2.3}, {"order": "spins opposed in all of the V2–V2 pairs at 2.35 Å, all of the V5–V5 pairs at 2.36 Å, all of the V1–V1 pairs at 2.38 Å and all of the V5–V5 pairs at 2.39 Å (0.5 to 0.9 μB on only 2/3 of the V)", "energy_meV_per_magnetic_atom": -1.2}, {"order": "spins opposed in none of the V3–V3 pairs at 2.32 Å, all of the V2–V2 pairs at 2.35 Å, none of the V5–V5 pairs at 2.36 Å, all of the V1–V1 pairs at 2.38 Å and none of the V5–V5 pairs at 2.39 Å", "energy_meV_per_magnetic_atom": -0.8}, {"order": "the ground state's order (spins opposed in all of the V3–V3 pairs at 2.32 Å, all of the V5–V5 pairs at 2.36 Å, half of the V1–V1 pairs at 2.38 Å and none of the V5–V5 pairs at 2.39 Å)", "energy_meV_per_magnetic_atom": -0.8}, {"order": "parallel spins (0.2 to 0.5 μB on only 5/6 of the V)", "energy_meV_per_magnetic_atom": 0}]}, "structure": {"cell": {"a": 4.764, "b": 4.747, "c": 9.52}, "sites": [["V", "2m", 0, 0.2514, 0], ["V", "2n", 0, 0.2564, 0.5], ["V", "2s", 0.5, 0, 0.1247], ["V", "2s", 0.5, 0, 0.3752], ["V", "4x", 0.2492, 0.5, 0.2543], ["Ga", "1f", 0.5, 0.5, 0], ["Ga", "2q", 0, 0, 0.2518], ["As", "1h", 0.5, 0.5, 0.5]], "relaxed_in": "r²SCAN", "starting_structure": "a calculated one from the Alexandria database"}, "ground_state": {"method": "r²SCAN", "program": "dft", "energy_above_hull_meV_per_atom": 37}, "notes_on_the_results": {"notes": ["By their coarse meshes of k-points, the list's energies can be several meV off.", "The magnetic order is undecided, since the lowest states are too close to rank with confidence. One of them has a net moment of 0.4 μB per formula unit, and the values are for another. Spins are opposed in all of the V3–V3 pairs at 2.37 Å and in all of the V4–V4 pairs at 2.38 Å.", "This is the lowest state found from 55 collinear starts. The list's distances and energies, per magnetic atom, are from rougher runs with fewer k-points, on the structure relaxed from parallel spins. With the two compared states relaxed and with the full k-points, this state lies 8.4 meV per magnetic atom below parallel spins. The order that is lowest in the list has no final run to set against this one, so the pattern of the opposed spins is in doubt. The list leaves out further states, from +0.4 up. The atoms that count as magnetic here are 1/3 of the V."]}}